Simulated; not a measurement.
{"formula": "Ba2AgAuAs2", "space_group": "P-6m2", "property": "band gap", "method": {"name": "HSE06, without phonons or spin–orbit coupling, but for the values that name the coupling", "program": "dft", "known_error": "In our tests HSE06 closed several narrow gaps, of up to 0.3 eV, and an optical one of 0.75 eV. A zero can also be false where the real crystal has a lower symmetry."}, "structure": {"cell": {"a": 4.578, "c": 8.975}, "sites": [["Ba", "2g", 0, 0, 0.2506], ["Ag", "1c", "1/3", "2/3", 0], ["Au", "1f", "2/3", "1/3", 0.5], ["As", "1d", "1/3", "2/3", 0.5], ["As", "1e", "2/3", "1/3", 0]], "relaxed_in": "r²SCAN+rVV10", "starting_structure": "a calculated one from the Open Quantum Materials Database"}, "values": {"band_gap_eV": 0.0, "band_gap_with_spin_orbit_eV": 0.0}, "ground_state": {"method": "r²SCAN+rVV10", "program": "dft", "energy_above_hull_meV_per_atom": 1, "band_gap_eV": 0.0, "band_gap_with_spin_orbit_eV": 0.0, "magnetic_order": "none"}, "notes_on_the_results": {"notes": ["The valence and conduction bands overlap, by at least 0.20 eV.", "When HSE06 is made self-consistent with spin–orbit coupling, any gap is still under 0.05 eV."]}, "run_times": {"this_property": ["HSE06 single point with band energies (6 atoms, 108 k-points, bands at 4 k-points): 22 s on 16 vCPUs (AMD EPYC).", "HSE06+SOC single point with band energies (6 atoms, 108 k-points, bands at 1 k-point): 2.1 min on 16 vCPUs (AMD EPYC).", "Together these used 40 vCPU-minutes."]}}